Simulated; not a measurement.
{"formula": "Ti3Pd5", "space_group": "P4/mmm", "property": "vacancy", "of": {"defect": "Pd vacancy", "charge": 0}, "method": {"name": "r²SCAN supercell, relaxed in a fixed cell", "program": "dft", "known_error": "In 25 pure metals the vacancy's energy was 0.3 eV from the measured one on average and up to 1.1 eV off; no alloy or metallic compound was checked, and of magnetic compounds only two oxides, whose O vacancies were 0.3 and 0.9 eV too high."}, "notes": ["An element's sites are numbered in the order in which the structure lists them."], "values": {"formation_energy_with_its_atom_put_in_its_element_eV": null, "element_as": null, "change_of_net_moment_muB": null}, "structure": {"cell": {"a": 3.279, "c": 11.428}, "sites": [["Ti", "1a", 0, 0, 0], ["Ti", "2h", 0.5, 0.5, 0.3629], ["Pd", "1b", 0, 0, 0.5], ["Pd", "2g", 0, 0, 0.2576], ["Pd", "2h", 0.5, 0.5, 0.1196]], "relaxed_in": "r²SCAN", "starting_structure": "a calculated one from the Materials Project"}, "ground_state": {"method": "r²SCAN", "program": "dft", "energy_above_hull_meV_per_atom": 0, "magnetic_order": "none"}, "notes_on_the_results": {"notes": ["Its energy isn't settled. It changes the moments of atoms over 5.4 Å away by up to 0.5 μB, so either its own holes or electrons have settled far from it, or the whole supercell has turned magnetic. In a supercell of 64 atoms that repeats every 9.3 Å, the calculation gave 1.77 eV for the vacancy on Pd3, against fcc Pd (space group Fm-3m, ferromagnetic in r²SCAN, unlike the real metal; the moments lower it by about 10 meV per atom). The cell's net moment changed by 1.24 μB. A lone vacancy's energy in this crystal may be very different, so nothing here counts as a value. A learned potential (PET-OMat) gave DFT its first guess."]}, "run_times": {"this_property": ["The learned potential PET-OMat, relaxations of a supercell with a vacancy (63 atoms, 3 defect positions): 42 s on 16 vCPUs (AMD EPYC).", "r²SCAN relaxation in a fixed cell, 5 runs (3×3×3 k-mesh): from 95 s (63 atoms, 3 steps) to 27 min (63 atoms, spin-polarised, 5 steps) on 16 vCPUs, summing to 57 min.", "r²SCAN single point, 11 runs (63 atoms): from 31 s (3×3×3 k-mesh) to 26 min (150 k-points, spin-polarised) on 16 vCPUs, summing to 79 min.", "r²SCAN single point, 2 runs (8 atoms): 5 s (216 k-points) and 18 s (1,200 k-points) on 4 vCPUs (AMD EPYC).", "Together these used 36 vCPU-hours.", "Its runs, timed or not, include those on the perfect crystal, but not any shared ones behind its element's energy."]}}